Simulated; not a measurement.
{"formula": "C8H8Br2N2O3", "space_group": "Cc", "property": "Bader charges", "method": {"name": "r²SCAN+rVV10, with Bader's analysis of the density", "program": "our DFT code", "known_error": "In our tests on over 100 crystals, our DFT code's and VASP's mean charges of an element differed by 0.01 e in the median, and by about 0.3 e at most, in perchlorates, where our DFT code's match a calculation with all the electrons."}, "notes": ["Sites are numbered by element in the order of the structure's list, and are given only where an element's atoms differ by 0.05 e or more.", "A Bader charge is not an oxidation state: in a salt it's usually smaller, and in an alloy it also counts how the atoms share the space.", "Our own script averages the atoms' charges, and gives any maximum of the density on a bond between two like atoms of a non-metal or metalloid to those atoms.", "The remaining notes are on the crystal's structure and ground state.", "In a crystal of molecules, the gap in r²SCAN+rVV10 was typically 35 to 45% narrower than by G₀W₀ in our tests."], "values": {"mean_charges_e": {"C": 0.24, "H": 0.15, "O": -0.71, "N": -0.4, "Br": -0.09}, "charges_of_unlike_sites_e": {"C1": 0.57, "C2": -0.01, "C3": 0.11, "C4": 0.99, "C5": -0.03, "C6": 0.04, "C7": 0.22, "C8": 0.02, "H1": 0.04, "H2": 0.07, "H3": 0.13, "H4": 0.1, "H5": 0.09, "H6": 0.64, "H7": 0.08, "H8": 0.08, "O1": -0.48, "O2": -0.47, "O3": -1.2, "N1": -1.3, "N2": 0.5, "Br1": -0.05, "Br2": -0.14}, "mean_basin_volumes_Å3": {"C": 7.4, "H": 5.4, "O": 16.1, "N": 13.9, "Br": 34.6}}, "structure": {"cell": {"a": 6.517, "b": 15.88, "c": 9.658, "beta": 92.55}, "sites": [["C", "4a", 0, 0.0317, 0], ["C", "4a", 0.0797, 0.1489, 0.1498], ["C", "4a", 0.1235, 0.194, 0.9117], ["C", "4a", 0.1845, 0.2807, 0.8939], ["C", "4a", 0.231, 0.0552, 0.9938], ["C", "4a", 0.2375, 0.1476, 0.0365], ["C", "4a", 0.3943, 0.3195, 0.4434], ["C", "4a", 0.4024, 0.3861, 0.5568], ["H", "4a", 0.0485, 0.2111, 0.1911], ["H", "4a", 0.1215, 0.1064, 0.235], ["H", "4a", 0.1532, 0.162, 0.814], ["H", "4a", 0.2882, 0.0425, 0.8919], ["H", "4a", 0.2555, 0.3965, 0.603], ["H", "4a", 0.3421, 0.4566, 0.8741], ["H", "4a", 0.3894, 0.1731, 0.0611], ["H", "4a", 0.4764, 0.4819, 0.0759], ["O", "4a", 0.0868, 0.3653, 0.3345], ["O", "4a", 0.3327, 0.3317, 0.2015], ["O", "4a", 0.4216, 0.4915, 0.3675], ["N", "4a", 0.2372, 0.3491, 0.8774], ["N", "4a", 0.261, 0.3421, 0.3144], ["Br", "4a", 0.2629, 0.2166, 0.5087], ["Br", "4a", 0.4072, 0.0129, 0.6202]], "relaxed_in": "r²SCAN+rVV10", "starting_structure": "a measured one from the Crystallography Open Database"}, "ground_state": {"method": "r²SCAN+rVV10", "program": "our DFT code", "energy_above_hull_meV_per_atom": 472, "magnetic_order": "none"}, "run_times": {"this_property": ["Our DFT code, r²SCAN+rVV10 single point with Bader charges (46 atoms, 80 k-points): 37 s on 16 vCPUs (AMD EPYC)."]}}